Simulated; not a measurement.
{"material": "HfGa₃ on GaN(0001)", "family": "contacts to nitride semiconductors", "design": {"semiconductor": "GaN", "face": "(0001)", "contact": "HfGa3"}, "name": "HfGa₃ on GaN(0001)", "semiconductor": "GaN", "semiconductor_face": "(0001)", "contact": "HfGa3", "contact_structure": "relaxed from COD 1522705", "contact_space_group": "I4/mmm", "spin": "none, so any magnetic order is left out", "terminating_element": null, "segregated_element": null, "method": "Periodic cells of alternating semiconductor and contact, each with two interfaces and its own orientation of the contact, which takes the strain. The learned potential PET-MAD chose each cell's endings and arrangement. Our DFT code then relaxed all but the semiconductor's middle in r²SCAN (PAW, 480 eV). A barrier joins r²SCAN's Fermi level to the bulk's HSE06 band edges through the electrostatic potential in that middle, with spin–orbit coupling in the valence edge. It is the named face's, and the interface energy is the mean of that face's and the opposite one's. The interface energy is against the bulk semiconductor and the strained contact, whose strain energy is the learned potential's, at the chemical potentials given, which are in the middle of any range that is left free, and against the pure element for any added atoms. That with no reservoir has each cell at the potentials that favour it least, of those that the two crystals allow. A relaxation has settled once its forces are under 0.12 eV/Å and the next step promises under 0.03 eV, or once they are under 0.35 eV/Å and two steps have gained under 0.03 eV.", "check_against_measurements": {"summary": "This method failed its comparison with measurements on such contacts. Against published electron barriers of 13 contacts on GaN and AlN, it was 1.16 eV off (root mean square), though studies of n-type and p-type layers differ by more than that among themselves. Within one study, the difference between two contacts was 1.00 eV off, which is worse than the 0.42 eV of predicting none. AlGaN₂, BN, most compounds and interface energies are unchecked. That comparison came before the search was made to favour stoichiometric faces, and a rerun of most of its cases was still worse than predicting none. The calculated gaps of GaN and AlN are 3.15 and 5.61 eV, against a measured 3.43 (Liu et al., MRS Proceedings) and 6.02 (Physical Review B 82, 075208, 2010). So these values are this method's, and aren't known to be a real contact's.", "properties": {}}, "notes": ["on this polar face the barrier is rough, as the potential's slope in the semiconductor's middle is followed in a straight line to the face", "every interface is clean and at 0 K; the search lets the outer 3 to 4 Å of each crystal mix, which for a reactive metal can take up most or all of the contact, as that may be only 11 Å thick", "the search is short and can miss the lowest arrangement, and the barriers have no image lowering or band bending", "the k-mesh is shifted to leave out the zone's centre, so states at a band's very edge aren't sampled; a negative barrier means that the Fermi level lies in the band, and its size is rough", "VASP supplied the band edges' small steps from the k-mesh to the true extrema, and the spin–orbit shift", "in choosing the cells, any more or less N than a stoichiometric face has was priced at whichever end of the semiconductor's range of chemical potentials favours it least", "the search could add or remove outer atoms, so the element that meets the contact needn't be the one that usually ends this face"], "caution": "Some of these results are doubtful; see the notes after them.", "electron_barrier_eV": 0.02, "hole_barrier_eV": 3.13, "hse06_band_gap_eV": 3.15, "interface_energy_J_per_m2": 1.12, "interface_energy_with_no_reservoir_J_per_m2": 1.43, "values_are": "means over the cells", "cells_without_a_result": 0, "barrier_standard_error_eV": 0.27, "barrier_standard_error_is": "from these cells' scatter", "chemical_potentials_against_the_elements_eV": {"Ga": -0.28, "N": -1.03, "Hf": -0.82}, "cells": [{"contact_face": "(110)", "contact_strains_percent": [6.0, 1.2], "area_angstrom2": 26.4, "formula": "Ga40Hf5N27", "electron_barrier_eV": 0.29, "hole_barrier_eV": 2.86, "interface_energy_J_per_m2": 1.09, "rough_electron_barrier_at_the_opposite_face_eV": 1.14, "k_mesh": [6, 6, 1], "largest_force_eV_per_angstrom": 0.034, "relaxation_settled": true, "thickest_mixed_layer_angstrom": 0.0, "contact_atoms": 19, "contact_atoms_over_3.6_angstrom_from_the_semiconductors": 13, "structure_from_the_learned_potential": {"lattice_angstrom": [[0.0, 5.523, 0.0], [-4.783, -2.761, 0.0], [-0.414, -2.052, 35.969]], "species": ["Ga", "Ga", "Ga", "Hf", "Ga", "Ga", "N", "N", "N", "Ga", "Ga", "Ga", "N", "N", "N", "Ga", "Ga", "Ga", "N", "N", "N", "Ga", "Ga", "Ga", "N", "N", "N", "Ga", "Ga", "Ga", "N", "N", "N", "Ga", "Ga", "Ga", "N", "N", "N", "Ga", "Ga", "Ga", "N", "N", "N", "Ga", "Ga", "Ga", "N", "N", "N", "Ga", "Ga", "Ga", "N", "N", "N", "Ga", "Ga", "Hf", "Ga", "Ga", "Hf", "Ga", "Ga", "Ga", "Hf", "Ga", "Ga", "Ga", "Hf", "Ga"], "cartesian_positions_angstrom": [[-2.61, -0.745, -15.164], [-0.345, 0.845, -15.167], [-3.796, 1.487, -13.967], [-1.455, 2.835, -12.985], [-3.084, -0.371, -12.547], [-0.278, 0.257, -12.544], [-1.577, 2.771, -10.871], [-3.181, -0.017, -10.62], [-0.01, 0.012, -10.618], [-3.172, 1.848, -10.096], [-1.585, 4.583, -10.018], [-0.01, 1.856, -10.022], [-3.173, 1.849, -8.135], [-0.012, 1.853, -8.091], [-1.589, 4.585, -8.089], [-4.773, 2.76, -7.465], [-3.184, 0.009, -7.465], [-1.6, 2.757, -7.432], [-3.187, 0.004, -5.517], [0.004, -0.001, -5.517], [-1.595, 2.76, -5.497], [0.004, 1.84, -4.866], [-1.593, -0.916, -4.866], [-3.189, 1.84, -4.861], [0.0, 1.841, -2.917], [-1.594, -0.92, -2.917], [-3.188, 1.841, -2.917], [-3.188, 0.0, -2.277], [0.0, 0.0, -2.277], [-1.594, 2.761, -2.277], [-3.188, 0.0, -0.32], [0.0, 0.0, -0.32], [-1.594, 2.761, -0.32], [0.0, 1.841, 0.32], [-1.594, -0.92, 0.32], [-3.188, 1.841, 0.32], [0.0, 1.841, 2.277], [-1.594, -0.92, 2.277], [-3.188, 1.841, 2.277], [-3.188, 0.0, 2.917], [0.0, 0.0, 2.917], [-1.594, 2.761, 2.917], [-3.186, 0.001, 4.879], [-0.001, -0.002, 4.886], [-1.596, 2.761, 4.885], [0.004, 1.844, 5.49], [-1.597, -0.919, 5.501], [-3.189, 1.838, 5.501], [-4.775, -0.916, 7.457], [-1.602, -0.919, 7.48], [-3.191, 1.834, 7.48], [-0.003, 0.009, 8.063], [-1.588, 2.755, 8.065], [-3.194, -0.002, 8.098], [-0.006, 0.021, 10.023], [-1.579, 2.745, 10.028], [-3.18, 0.006, 10.128], [-1.565, 4.58, 10.739], [-3.196, 1.879, 10.74], [-0.008, 1.836, 11.036], [-0.787, 4.151, 13.091], [-3.19, 2.786, 13.09], [-3.188, 0.014, 14.201], [-0.792, 1.399, 13.938], [-0.777, 4.166, 15.625], [-3.164, 2.764, 15.624], [-0.743, 1.419, 16.915], [-3.117, 0.016, 16.886], [-3.19, 2.804, 18.215], [-0.76, 4.122, 18.214], [-3.116, 0.052, 19.575], [-0.736, 1.412, 19.91]]}, "structure_relaxed_in_r2scan": {"lattice_angstrom": [[0.0, 5.523, 0.0], [-4.783, -2.761, 0.0], [-0.507, -2.088, 36.044]], "species": ["Ga", "Ga", "Ga", "Hf", "Ga", "Ga", "N", "N", "N", "Ga", "Ga", "Ga", "N", "N", "N", "Ga", "Ga", "Ga", "N", "N", "N", "Ga", "Ga", "Ga", "N", "N", "N", "Ga", "Ga", "Ga", "N", "N", "N", "Ga", "Ga", "Ga", "N", "N", "N", "Ga", "Ga", "Ga", "N", "N", "N", "Ga", "Ga", "Ga", "N", "N", "N", "Ga", "Ga", "Ga", "N", "N", "N", "Ga", "Ga", "Hf", "Ga", "Ga", "Hf", "Ga", "Ga", "Ga", "Hf", "Ga", "Ga", "Ga", "Hf", "Ga"], "cartesian_positions_angstrom": [[-2.538, -0.751, -15.189], [-0.312, 0.862, -15.187], [-3.722, 1.547, -13.92], [-1.398, 2.859, -13.052], [-3.103, -0.396, -12.525], [-0.344, 0.28, -12.522], [-1.572, 2.776, -10.854], [-3.187, -0.022, -10.596], [-0.019, 0.011, -10.598], [-3.167, 1.854, -10.125], [-1.59, 4.57, -10.018], [-0.026, 1.86, -10.021], [-3.175, 1.849, -8.13], [-0.017, 1.851, -8.073], [-1.595, 4.583, -8.071], [-4.774, 2.756, -7.477], [-3.189, 0.011, -7.477], [-1.606, 2.755, -7.435], [-3.189, 0.003, -5.513], [0.002, -0.002, -5.513], [-1.598, 2.759, -5.488], [0.002, 1.839, -4.876], [-1.595, -0.917, -4.876], [-3.193, 1.839, -4.869], [0.0, 1.841, -2.917], [-1.594, -0.92, -2.917], [-3.188, 1.841, -2.917], [-3.188, 0.0, -2.277], [0.0, 0.0, -2.277], [-1.594, 2.761, -2.277], [-3.188, 0.0, -0.32], [0.0, 0.0, -0.32], [-1.594, 2.761, -0.32], [0.0, 1.841, 0.32], [-1.594, -0.92, 0.32], [-3.188, 1.841, 0.32], [0.0, 1.841, 2.277], [-1.594, -0.92, 2.277], [-3.188, 1.841, 2.277], [-3.188, 0.0, 2.917], [0.0, 0.0, 2.917], [-1.594, 2.761, 2.917], [-3.182, 0.003, 4.87], [0.002, -0.0, 4.878], [-1.593, 2.763, 4.878], [0.009, 1.845, 5.498], [-1.595, -0.918, 5.51], [-3.186, 1.838, 5.51], [-4.765, -0.911, 7.448], [-1.598, -0.917, 7.473], [-3.187, 1.834, 7.473], [0.002, 0.014, 8.08], [-1.582, 2.754, 8.08], [-3.185, 0.001, 8.125], [-0.005, 0.044, 10.014], [-1.563, 2.733, 10.014], [-3.175, 0.006, 10.126], [-1.534, 4.569, 10.79], [-3.189, 1.906, 10.792], [0.018, 1.854, 11.053], [-0.848, 4.087, 13.11], [-3.254, 2.744, 13.116], [-3.282, -0.055, 14.254], [-0.876, 1.329, 14.04], [-0.842, 4.148, 15.672], [-3.214, 2.746, 15.679], [-0.775, 1.411, 17.013], [-3.166, 0.031, 16.936], [-3.239, 2.794, 18.277], [-0.802, 4.107, 18.283], [-3.136, 0.043, 19.649], [-0.728, 1.392, 19.964]]}}, {"contact_face": "(001)", "contact_strains_percent": [1.2, -2.6], "area_angstrom2": 44.0, "formula": "Ga65Hf10N44", "electron_barrier_eV": -0.24, "hole_barrier_eV": 3.4, "interface_energy_J_per_m2": 1.15, "rough_electron_barrier_at_the_opposite_face_eV": 0.79, "depth_of_the_deepest_atom_whose_bonding_differs_from_the_bulks_angstrom": 5.2, "k_mesh": [6, 4, 1], "largest_force_eV_per_angstrom": 0.02, "relaxation_settled": true, "thickest_mixed_layer_angstrom": 0.4, "contact_atoms": 35, "contact_atoms_over_3.6_angstrom_from_the_semiconductors": 23, "structure_from_the_learned_potential": {"lattice_angstrom": [[0.0, 5.523, 0.0], [-7.971, -2.761, 0.0], [3.071, 3.47, 35.372]], "species": ["Ga", "Ga", "Ga", "Hf", "Hf", "Hf", "Ga", "Ga", "Ga", "Ga", "Ga", "N", "N", "N", "N", "N", "Ga", "Ga", "Ga", "Ga", "Ga", "N", "N", "N", "N", "N", "Ga", "Ga", "Ga", "Ga", "Ga", "N", "N", "N", "N", "N", "Ga", "Ga", "Ga", "Ga", "Ga", "N", "N", "N", "N", "N", "Ga", "Ga", "Ga", "Ga", "Ga", "N", "N", "N", "N", "N", "Ga", "Ga", "Ga", "Ga", "Ga", "N", "N", "N", "N", "N", "Ga", "Ga", "Ga", "Ga", "Ga", "N", "N", "N", "N", "N", "Ga", "Ga", "Ga", "Ga", "Ga", "Ga", "Ga", "N", "N", "N", "N", "Ga", "N", "Ga", "Ga", "Hf", "Ga", "N", "N", "N", "N", "Hf", "Hf", "Hf", "Ga", "Ga", "Ga", "Ga", "Ga", "Ga", "Ga", "Hf", "Hf", "Hf", "Ga", "Ga", "Ga", "Ga", "Ga", "Ga", "Ga", "Ga", "Ga"], "cartesian_positions_angstrom": [[-3.971, 1.377, -15.272], [-6.638, -1.284, -14.647], [-1.293, 4.047, -14.661], [-6.593, 1.489, -14.84], [-1.342, 1.272, -14.84], [-3.965, -1.385, -14.819], [-7.953, 2.753, -12.684], [-1.977, 2.624, -12.601], [-5.976, 0.164, -12.592], [-4.815, 2.64, -12.645], [-3.141, 0.135, -12.646], [-6.335, -0.007, -10.702], [-1.626, 2.773, -10.702], [-7.964, 2.756, -10.74], [-4.8, 2.755, -10.676], [-3.166, 0.008, -10.676], [0.005, 1.848, -10.107], [-4.754, -0.935, -10.033], [-6.381, 1.843, -10.037], [-1.586, 4.608, -10.052], [-3.207, 1.836, -10.006], [0.002, 1.844, -8.151], [-6.381, 1.841, -8.104], [-4.775, -0.923, -8.096], [-1.586, 4.605, -8.111], [-3.188, 1.842, -8.081], [-6.379, -0.003, -7.463], [-7.97, -2.751, -7.46], [-1.583, 2.764, -7.459], [-4.786, 2.761, -7.441], [-3.182, -0.004, -7.444], [-6.378, -0.001, -5.518], [-3.186, -0.002, -5.505], [-4.784, 2.76, -5.504], [0.001, 0.004, -5.517], [-1.589, 2.762, -5.516], [0.002, 1.842, -4.863], [-4.783, -0.919, -4.863], [-6.378, 1.84, -4.865], [-1.59, 4.602, -4.864], [-3.185, 1.842, -4.865], [0.0, 1.841, -2.917], [-4.783, -0.92, -2.917], [-6.377, 1.841, -2.917], [-1.594, 4.602, -2.917], [-3.188, 1.841, -2.917], [-6.377, 0.0, -2.277], [-3.188, 0.0, -2.277], [-4.783, 2.761, -2.277], [0.0, 0.0, -2.277], [-1.594, 2.761, -2.277], [-6.377, 0.0, -0.32], [-3.188, 0.0, -0.32], [-4.783, 2.761, -0.32], [0.0, 0.0, -0.32], [-1.594, 2.761, -0.32], [0.0, 1.841, 0.32], [-4.783, -0.92, 0.32], [-6.377, 1.841, 0.32], [-1.594, 4.602, 0.32], [-3.188, 1.841, 0.32], [0.0, 1.841, 2.277], [-4.783, -0.92, 2.277], [-6.377, 1.841, 2.277], [-1.594, 4.602, 2.277], [-3.188, 1.841, 2.277], [-6.377, 0.0, 2.917], [-3.188, 0.0, 2.917], [-4.783, 2.761, 2.917], [0.0, 0.0, 2.917], [-1.594, 2.761, 2.917], [-6.398, -0.014, 4.894], [-3.128, 0.043, 4.811], [-4.831, 2.753, 4.884], [0.003, -0.018, 4.965], [-1.599, 2.76, 4.948], [0.006, 1.828, 5.547], [-4.767, -0.915, 5.497], [-6.376, 1.799, 5.575], [-1.61, 4.6, 5.477], [-3.239, 1.865, 5.483], [-3.724, -0.221, 7.469], [-8.034, 2.683, 8.177], [-3.374, 1.74, 7.491], [-0.062, 1.753, 7.569], [-6.46, 1.726, 7.616], [-1.793, 4.513, 7.739], [-1.757, 2.505, 8.122], [-4.821, -1.013, 8.829], [-6.559, -0.063, 8.434], [-4.878, 2.557, 8.428], [-2.22, 4.621, 9.954], [-5.241, -1.15, 10.723], [-2.023, 2.625, 10.142], [-5.12, 2.287, 10.361], [-6.917, -0.134, 10.411], [-8.308, -2.857, 10.214], [-6.776, 1.717, 11.359], [-0.555, 1.716, 11.328], [-3.594, 2.24, 11.808], [-3.476, -0.47, 12.263], [-7.55, 0.583, 13.804], [-7.519, -2.164, 13.747], [-2.098, 3.515, 13.832], [-2.046, 0.868, 13.899], [-5.027, 0.807, 13.844], [-4.992, 3.483, 13.868], [-3.55, 2.106, 16.007], [-0.892, 4.837, 16.007], [-6.194, -0.694, 16.004], [-0.875, 2.084, 16.156], [-6.207, 2.078, 16.204], [-3.547, -0.657, 16.003], [-2.274, 3.446, 18.252], [-7.494, -2.019, 18.277], [-4.865, 0.699, 18.291], [-2.266, 0.773, 18.252], [-7.499, 0.632, 18.269], [-4.869, 3.482, 18.335]]}, "structure_relaxed_in_r2scan": {"lattice_angstrom": [[0.0, 5.523, 0.0], [-7.971, -2.761, 0.0], [3.022, 3.466, 35.33]], "species": ["Ga", "Ga", "Ga", "Hf", "Hf", "Hf", "Ga", "Ga", "Ga", "Ga", "Ga", "N", "N", "N", "N", "N", "Ga", "Ga", "Ga", "Ga", "Ga", "N", "N", "N", "N", "N", "Ga", "Ga", "Ga", "Ga", "Ga", "N", "N", "N", "N", "N", "Ga", "Ga", "Ga", "Ga", "Ga", "N", "N", "N", "N", "N", "Ga", "Ga", "Ga", "Ga", "Ga", "N", "N", "N", "N", "N", "Ga", "Ga", "Ga", "Ga", "Ga", "N", "N", "N", "N", "N", "Ga", "Ga", "Ga", "Ga", "Ga", "N", "N", "N", "N", "N", "Ga", "Ga", "Ga", "Ga", "Ga", "Ga", "Ga", "N", "N", "N", "N", "Ga", "N", "Ga", "Ga", "Hf", "Ga", "N", "N", "N", "N", "Hf", "Hf", "Hf", "Ga", "Ga", "Ga", "Ga", "Ga", "Ga", "Ga", "Hf", "Hf", "Hf", "Ga", "Ga", "Ga", "Ga", "Ga", "Ga", "Ga", "Ga", "Ga"], "cartesian_positions_angstrom": [[-3.993, 1.399, -15.182], [-6.685, -1.203, -14.513], [-1.306, 4.001, -14.493], [-6.628, 1.577, -14.836], [-1.357, 1.221, -14.829], [-3.996, -1.362, -14.782], [-7.962, 2.746, -12.666], [-2.043, 2.527, -12.597], [-5.895, 0.255, -12.611], [-4.794, 2.662, -12.628], [-3.166, 0.129, -12.628], [-6.336, 0.003, -10.704], [-1.635, 2.765, -10.69], [-7.97, 2.754, -10.717], [-4.807, 2.764, -10.633], [-3.169, 0.002, -10.636], [0.003, 1.855, -10.133], [-4.766, -0.928, -10.032], [-6.385, 1.841, -10.037], [-1.593, 4.599, -10.059], [-3.213, 1.835, -10.002], [0.002, 1.844, -8.143], [-6.384, 1.839, -8.083], [-4.781, -0.92, -8.074], [-1.587, 4.6, -8.095], [-3.191, 1.841, -8.058], [-6.384, -0.004, -7.468], [-7.974, -2.75, -7.472], [-1.582, 2.761, -7.469], [-4.79, 2.762, -7.449], [-3.183, -0.006, -7.453], [-6.38, -0.001, -5.507], [-3.186, -0.003, -5.497], [-4.785, 2.76, -5.495], [-0.001, 0.005, -5.51], [-1.59, 2.761, -5.507], [0.0, 1.841, -4.872], [-4.784, -0.92, -4.874], [-6.38, 1.84, -4.876], [-1.591, 4.602, -4.875], [-3.186, 1.841, -4.876], [0.0, 1.841, -2.917], [-4.783, -0.92, -2.917], [-6.377, 1.841, -2.917], [-1.594, 4.602, -2.917], [-3.188, 1.841, -2.917], [-6.377, 0.0, -2.277], [-3.188, 0.0, -2.277], [-4.783, 2.761, -2.277], [0.0, 0.0, -2.277], [-1.594, 2.761, -2.277], [-6.377, 0.0, -0.32], [-3.188, 0.0, -0.32], [-4.783, 2.761, -0.32], [0.0, 0.0, -0.32], [-1.594, 2.761, -0.32], [0.0, 1.841, 0.32], [-4.783, -0.92, 0.32], [-6.377, 1.841, 0.32], [-1.594, 4.602, 0.32], [-3.188, 1.841, 0.32], [0.0, 1.841, 2.277], [-4.783, -0.92, 2.277], [-6.377, 1.841, 2.277], [-1.594, 4.602, 2.277], [-3.188, 1.841, 2.277], [-6.377, 0.0, 2.917], [-3.188, 0.0, 2.917], [-4.783, 2.761, 2.917], [0.0, 0.0, 2.917], [-1.594, 2.761, 2.917], [-6.398, -0.009, 4.877], [-3.116, 0.04, 4.803], [-4.822, 2.752, 4.87], [0.008, -0.02, 4.933], [-1.591, 2.759, 4.918], [0.009, 1.822, 5.557], [-4.769, -0.911, 5.481], [-6.378, 1.803, 5.588], [-1.596, 4.593, 5.524], [-3.225, 1.867, 5.484], [-3.697, -0.206, 7.447], [-8.042, 2.681, 8.206], [-3.355, 1.738, 7.466], [-0.043, 1.759, 7.552], [-6.451, 1.738, 7.595], [-1.775, 4.516, 7.627], [-1.739, 2.526, 8.139], [-4.744, -0.988, 8.841], [-6.531, -0.06, 8.453], [-4.862, 2.568, 8.427], [-2.334, 4.632, 9.941], [-5.27, -1.19, 10.757], [-2.048, 2.66, 10.104], [-5.152, 2.307, 10.316], [-6.927, -0.168, 10.373], [-8.368, -2.891, 10.169], [-6.807, 1.688, 11.328], [-0.605, 1.682, 11.313], [-3.616, 2.256, 11.776], [-3.492, -0.458, 12.266], [-7.641, 0.516, 13.731], [-7.6, -2.242, 13.703], [-2.181, 3.569, 13.859], [-2.108, 0.922, 13.899], [-5.094, 0.838, 13.808], [-5.066, 3.527, 13.811], [-3.632, 2.133, 15.995], [-0.975, 4.848, 15.984], [-6.277, -0.687, 15.965], [-0.958, 2.093, 16.147], [-6.295, 2.08, 16.074], [-3.63, -0.631, 15.98], [-2.353, 3.488, 18.244], [-7.558, -2.034, 18.273], [-4.943, 0.717, 18.237], [-2.33, 0.781, 18.218], [-7.587, 0.649, 18.236], [-4.946, 3.49, 18.285]]}}], "notes_on_the_results": {"notes": ["at electron barriers under 0.29 eV the Fermi level is inside r²SCAN's own conduction band, whose electrons may hold the barrier up", "the search could add or remove atoms at the chemical potentials given, as if from a reservoir, and the interface energy includes what that gained; had the two crystals been their only source, with pure elements left over, the same cells would give 1.43 J/m², or less if those elements reacted in turn"]}, "run_times": ["structure search with the learned potential PET-MAD, 2 runs (72 to 119 atoms): 460 to 664 s each on 16 vCPUs (AMD EPYC).", "r²SCAN relaxation in our DFT code, 2 runs (72 to 119 atoms): 179 to 473 s each on 16 vCPUs (AMD EPYC, Intel Xeon).", "r²SCAN single point in our DFT code (72 atoms): 260 s on 16 vCPUs (AMD EPYC).", "r²SCAN single point in our DFT code (119 atoms): 171 s on 16 vCPUs (AMD EPYC)."]}